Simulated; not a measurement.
{"formula": "Sb3Te2S", "space_group": "P-3m1", "property": "Mössbauer parameters", "of": {"nucleus": "121Sb"}, "method": {"name": "r²SCAN+rVV10", "program": "dft", "known_error": "These runs use's own PAW data, which differ from the ground state's."}, "notes": ["The parameters are for atoms at rest. Velocities are for the γ ray of 37.13 keV. The coupling is eQVzz, for the ground level's tabulated quadrupole moment Q of −543 mb (Stone, IAEA, INDC(NDS)-0833, 2021). A site's number counts its element's sites in the structure's order.", "Spin–orbit coupling is left out, which can move the gradients at and beside Sb and Te. In our tests it moved some heavy elements' by next to nothing, and Bi's in Bi₂Se₃ by over half.", "The remaining notes are on the crystal's structure and ground state.", "The ground state's two gaps alone don't show whether spin–orbit coupling has inverted the bands."], "caution": "The crystal's structure or ground state is in some doubt; see the notes after the results.", "values": {"sites": {"Sb1": {"isomer_shift_mm_per_s": -6.68, "quadrupole_coupling_mm_per_s": 0.83, "Vzz_1e21_V_per_m2": -1.89, "asymmetry": 0, "Vzz_axis": "along c"}, "Sb2": {"isomer_shift_mm_per_s": -6.64, "quadrupole_coupling_mm_per_s": 0.61, "Vzz_1e21_V_per_m2": -1.39, "asymmetry": 0, "Vzz_axis": "along c"}, "Sb3": {"isomer_shift_mm_per_s": -2.76, "quadrupole_coupling_mm_per_s": 3.34, "Vzz_1e21_V_per_m2": -7.63, "asymmetry": 0, "Vzz_axis": "along c"}}, "mean_isomer_shift_mm_per_s": -5.36}, "structure": {"cell": {"a": 4.177, "c": 24.051}, "sites": [["Sb", "2c", 0, 0, 0.1378], ["Sb", "2d", "1/3", "2/3", 0.2746], ["Sb", "2d", "1/3", "2/3", 0.5328], ["Te", "2c", 0, 0, 0.347], ["Te", "2d", "1/3", "2/3", 0.0657], ["S", "2d", "1/3", "2/3", 0.7936]], "relaxed_in": "r²SCAN+rVV10", "starting_structure": "a calculated one, made by putting other elements into a structure from the Materials Project or the Crystallography Open Database and relaxing it with the learned potential PET-OMat"}, "ground_state": {"method": "r²SCAN+rVV10", "program": "dft", "energy_above_hull_meV_per_atom": 10, "magnetic_order": "none"}, "notes_on_the_results": {"notes": ["By Löwdin's projections in the DFT code, Sb1's valence shell holds 1.93 s and 2.62 p electrons, of which the p orbital along the axis of Vzz holds 0.88 electrons, and the two across it 0.87 each on average; Sb2's valence shell holds 1.93 s and 2.63 p electrons, of which the p orbital along the axis of Vzz holds 0.89 electrons, and the two across it 0.87 each on average; Sb3's valence shell holds 1.81 s and 3.15 p electrons, of which the p orbital along the axis of Vzz holds 1.14 electrons, and the two across it 1.01 each on average. These counts move charge from anions to cations, so they compare only between sites with like neighbours, and to about 0.03 electron. In our tests an imbalance of under 0.2 electron followed the gradient poorly. In a few test crystals an s electron was worth about −19 mm/s of shift, and a p electron +1.", "The isomer shift is against InSb, from the density at the nucleus by a straight line that is fitted to the measured shifts of 16 sites. How well it ranks similar crystals hasn't been tested.", "The remaining notes are on the crystal's structure and ground state.", "The ground state's bands, in r²SCAN+rVV10, touch or overlap only slightly, and that functional can close a real gap."]}, "run_times": {"this_property": ["r²SCAN+rVV10 single point with electric field gradients (12 atoms, 576 k-points): 39 s on 4 vCPUs (Intel Xeon).", "r²SCAN+rVV10 single point with electric field gradients on a coarser k-mesh as a check (12 atoms, 288 k-points): 61 s on 4 vCPUs (Intel Xeon).", "r²SCAN+rVV10 single point (12 atoms, 144 k-points): 27 s on 4 vCPUs (AMD EPYC).", "Together these used 8.5 vCPU-minutes."]}}